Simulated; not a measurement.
{"formula": "Ni2PdF6", "space_group": "P-31m", "property": "lattice thermal conductivity", "of": {"temperature_K": 600}, "method": {"name": "the phonons' Boltzmann equation with three-phonon, four-phonon and isotope scattering but none by spins, and wave-like tunnelling between branches, on forces from r²SCAN+U", "program": "The DFT code, phono3py 4.13 and FourPhonon 1.3, with our own scripts for the force constants", "known_error": "In our test of r²SCAN near 300 K on 44 crystals that are bonded in three dimensions, it lay typically 13% above single crystals' measured values and 50% above polycrystals', and one in ten was off by a factor of 2. None of those was a metal or a magnet, or held hydrogen."}, "notes": ["The crystal is taken as perfectly ordered, and any mixing of its elements on one kind of site, as in a solid solution, would usually lower the conductivity, and greatly if their masses differ widely.", "The conductivity is a mean over directions, for the perfect lattice as it is at 0 K, whether or not that survives to this temperature.", "The force constants were fitted to the forces in 100 randomly displaced supercells, with Born charges found by perturbation theory with PBEsol+U, on the crystal as relaxed in that, with a U of 6.2 eV on Ni and 3.5 eV on Pd.", "The forces are those of the ferrimagnetic state that was calculated, at 0 K. Heat that the spins carry is left out, and so is their scattering of phonons. That scattering would lower the lattice's part, above all where the spins are disordered. In our test at 300 K, MnF₂, MnO and MnTe, and NiO and Fe₂O₃ with a U, came out at 0.7 to 1.4 times their measured conductivities, but Cr₂O₃ at 3.4 times.", "The strongest bonds set the cubic forces' share, which says little of a loosely held atom.", "The carriers' medians are weighted by the heat that each mode carries, and that of the free path needn't be the product of the other two. These medians follow whichever modes still carry the heat, so more scattering can raise them.", "Branches are counted from the lowest at each wavevector.", "The phonons' mesh has 1,331 wavevectors, and a listed mode's share of the heat is that of all its equivalent wavevectors together. The modes nearest Γ also stand for the longer waves that the mesh misses, so their shares, and those of the lowest frequencies, depend on the mesh.", "Tunnelling between branches is in the conductivity, and is left out of the shares of the heat and of the medians.", "The heat capacity and the diffusivity too are the vibrations' alone.", "Wavevectors q are in the reciprocal axes of the conventional cell.", "The remaining notes are on the crystal's structure and ground state.", "r²SCAN+U can choose the wrong magnetic order, or give one to a crystal that really has none."], "caution": "The crystal's structure or ground state is in some doubt; see the notes after the results.", "values": {"conductivity_W_per_m_K": 4.5, "conductivity_by_axis_W_per_m_K": {"a": 4.8, "b": 4.8, "c": 3.9}, "isotopically_pure_conductivity_W_per_m_K": 4.5, "conductivity_in_100_nm_grains_W_per_m_K": 3.5, "conductivity_by_axis_within_one_100_nm_grain_W_per_m_K": {"a": 3.8, "b": 3.8, "c": 3.1}, "frequency_below_which_heat_is_carried_in_100_nm_grains_cm-1": {"50%": 77, "90%": 173}, "percent_of_heat_by_the_lowest_three_branches_in_100_nm_grains": 74, "lattice_thermal_diffusivity_mm2_per_s": 1.4, "isochoric_heat_capacity_MJ_per_m3_K": 3.32, "heat_carriers": {"median_free_path_nm": 17, "median_speed_km_per_s": 2.5, "median_lifetime_ps": 5.7, "percent_of_heat_capacity_that_carries_half_the_heat": 1.3}, "frequency_below_which_heat_is_carried_cm-1": {"50%": 66, "90%": 160}, "percent_of_heat_by_frequency_cm-1": {"0 to 25": 11, "25 to 50": 23, "50 to 75": 25, "75 to 100": 14, "100 to 125": 9, "125 to 150": 6, "150 to 175": 4, "175 to 200": 2, "200 to 225": 1, "over 225": 4}, "percent_of_heat_by_branch": {"1": 31, "2": 25, "3": 23, "4": 4, "5": 3, "6": 3, "7 to 27": 11}, "modes_that_carry_the_most_heat": [{"branch": 3, "at": "q = (1/11, 0, 0)", "equivalent_wavevectors": 6, "frequency_cm-1": 38, "speed_km_per_s": 5.5, "lifetime_ps": 18, "percent_of_heat": 4.2}, {"branch": 1, "at": "q = (1/11, 0, 1/11)", "equivalent_wavevectors": 12, "frequency_cm-1": 20, "speed_km_per_s": 2.3, "lifetime_ps": 59, "percent_of_heat": 3.9}, {"branch": 1, "at": "q = (1/11, 0, 0)", "equivalent_wavevectors": 6, "frequency_cm-1": 17, "speed_km_per_s": 2.5, "lifetime_ps": 74, "percent_of_heat": 3.4}, {"branch": 2, "at": "q = (1/11, 0, 1/11)", "equivalent_wavevectors": 12, "frequency_cm-1": 27, "speed_km_per_s": 3.1, "lifetime_ps": 25, "percent_of_heat": 3.2}, {"branch": 3, "at": "q = (1/11, 0, 1/11)", "equivalent_wavevectors": 12, "frequency_cm-1": 52, "speed_km_per_s": 5.4, "lifetime_ps": 8.1, "percent_of_heat": 3.0}, {"branch": 2, "at": "q = (1/11, 0, 0)", "equivalent_wavevectors": 6, "frequency_cm-1": 22, "speed_km_per_s": 3.2, "lifetime_ps": 30, "percent_of_heat": 2.3}, {"branch": 3, "at": "q = (0, 0, 1/11)", "equivalent_wavevectors": 2, "frequency_cm-1": 29, "speed_km_per_s": 4.4, "lifetime_ps": 34, "percent_of_heat": 1.7}, {"branch": 3, "at": "q = (1/11, 1/11, 0)", "equivalent_wavevectors": 6, "frequency_cm-1": 65, "speed_km_per_s": 5.4, "lifetime_ps": 9.4, "percent_of_heat": 1.6}], "heat_capacity_weighted_anharmonic_linewidth_percent_of_frequency": 3.4, "cubic_forces_at_classical_thermal_displacements_percent_of_harmonic": 29, "four_phonon_percent_of_heat_carrying_phonons_scattering": 12, "tunnelling_percent_of_conductivity": 8}, "structure": {"cell": {"a": 5.176, "c": 4.636}, "sites": [["Ni", "2c", "1/3", "2/3", 0], ["Pd", "1b", 0, 0, 0.5], ["F", "6k", 0.3481, 0, 0.2317]], "relaxed_in": "r²SCAN+U (U = 2.4 eV on Ni)", "starting_structure": "a calculated one from the Alexandria database"}, "ground_state": {"method": "r²SCAN+U", "program": "dft", "energy_above_hull_meV_per_atom": 14, "magnetic_order": "ferrimagnetic"}, "notes_on_the_results": {"notes": ["The conductivity would be 14% higher without four-phonon scattering, and unchanged in the relaxation-time approximation.", "Our own correction for the longest sound waves, which phono3py's mesh samples poorly, gives 10% of the conductivity.", "The grains' walls are taken to scatter every phonon. The conductivity in grains includes 0.34 W/(m K) of tunnelling, which was calculated again with the walls' scattering added to the modes' widths. The values by axis within one grain include tunnelling.", "Tunnelling isn't calculated again for the mean values without four-phonon scattering and with one isotope of each element, but is held at 0.34 W/(m K).", "By the fitted force constants, the lowest optical mode at Γ is 144 cm⁻¹, with 61% of its kinetic energy on F and 37% on Pd; and the lowest mode of the waves that double the cell, at M, is 77 cm⁻¹, with 61% of its kinetic energy on F and 39% on Ni. A mode can be low because its atoms are heavy, so these shares needn't show which atom is held most loosely.", "A separate calculation of its harmonic spectrum, by frozen waves, found no imaginary mode at its own wavevectors.", "The remaining notes are on the crystal's structure and ground state.", "The crystal has moments on Pd, which has no U, and in our tests on such compounds the gap in r²SCAN+U was typically a third of HSE06's."]}, "run_times": {"this_property": ["Drawing of randomly displaced supercells: 2 s on 4 vCPUs (AMD EPYC).", "r²SCAN+U single point, 70 runs (spin-polarised): from 10 s (36 atoms, 12 k-points) to 26 s (45 atoms, 16 k-points) on 16 vCPUs (AMD EPYC), summing to 18 min.", "r²SCAN+U single point, 34 runs (spin-polarised): from 18 s (27 atoms, 2×2×2 k-mesh) to 49 s (36 atoms, 2×2×2 k-mesh) on 4 vCPUs (AMD EPYC), summing to 17 min.", "PBEsol+U single point, 2 runs (9 atoms, spin-polarised): 6 s (96 k-points) and 11 s (392 k-points) on 4 vCPUs (AMD EPYC).", "PBEsol+U relaxation (9 atoms, 96 k-points, spin-polarised, 5 steps): 11 s on 4 vCPUs (AMD EPYC).", "PBEsol+U single point with band energies, 3 runs (9 atoms, 392 k-points, spin-polarised): from 12 s (bands at 20 k-points) to 19 s (bands at 42 k-points) on 4 vCPUs (AMD EPYC), summing to 46 s.", "PBEsol+U DFPT permittivity and Born charges with their ground state (9 atoms, 150 k-points, further k-points of its own for the field's response, spin-polarised): 16 s on 16 vCPUs (AMD EPYC).", "phono3py and FourPhonon, phonon Boltzmann transport with three-phonon scattering and randomly sampled four-phonon processes, after a fit of force constants to given forces (9 atoms, 1,331 three-phonon q-points): 4.3 min on 16 vCPUs (AMD EPYC).", "Together these used 7.1 vCPU-hours."]}}